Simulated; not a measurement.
{"formula": "CdAlAsSe", "space_group": "R3m", "property": "surface energy and band edges", "of": {"face": "(0 1 -1 5)", "terminations": ["Cd, with Se at 0.14 Å beneath it as cut", "As, with Al at 0.43 Å beneath it as cut"]}, "method": {"name": "r²SCAN+rVV10 on a slab", "program": "dft"}, "notes": ["The cut breaks 2.7 Al–As (2.48 Å), 2.7 Al–Se (2.42 Å) and 2.7 Cd–Se (2.64 Å) bonds per nm², for the two new faces together.", "The slab's two sides differ, so its energy and stress are their means, and any pair of numbers is in the order of the terminations.", "The slab is bare and stoichiometric. A learned potential (PET-OMat) chose its cut.", "The remaining notes are on the crystal's structure and ground state.", "The gap in r²SCAN+rVV10 is typically 20 to 30% too narrow, by our tests."], "caution": "Some of these results are doubtful; see the notes after them.", "structure": {"cell": {"a": 4.104, "c": 20.663}, "sites": [["Cd", "3a", 0, 0, 0], ["Al", "3a", 0, 0, 0.4935], ["As", "3a", 0, 0, 0.1254], ["Se", "3a", 0, 0, 0.6105]], "relaxed_in": "r²SCAN+rVV10", "starting_structure": "a calculated one, made by putting other elements into a structure from the Materials Project or the Crystallography Open Database and relaxing it with the learned potential PET-OMat", "slab": {"atoms": 32, "thickness_A": 21.6, "surface_cell": {"a": 4.1, "b": 9.31, "gamma": 77.3}}}, "values": {"mean_surface_energy_J_per_m2": null, "ionisation_energy_eV": null, "electron_affinity_eV": null}, "ground_state": {"method": "r²SCAN+rVV10", "program": "dft", "energy_above_hull_meV_per_atom": 11, "magnetic_order": "none"}, "notes_on_the_results": {"notes": ["As cut, the slab has an electric field inside, from a polar cut or from charge that passes between its sides, and it wasn't relaxed. Another termination of this face needn't have one. Such a field tilts a slab's levels, and makes its energy depend on its thickness. So its figures are unreliable, and none is given as a value."], "on_the_method": {"known_error": "None applies, since it gives no value."}}, "run_times": {"this_property": ["The learned potential PET-OMat, first guess at the structure, which DFT may not use (4 atoms): 9 s on 4 vCPUs (Intel Xeon).", "The learned potential PET-OMat, screening and relaxations of candidate slabs, 4 runs (at most 128 atoms): from 46 s (1 face) to 1.9 min (12 faces) on 16 vCPUs, summing to 4.5 min.", "r²SCAN+rVV10 relaxation in a fixed cell, 2 runs (9 k-points, cell with vacuum): 2.2 min (28 atoms, 6 steps) and 3.5 min (40 atoms, 5 steps) on 4 vCPUs (Intel Xeon).", "r²SCAN+rVV10 relaxation in a fixed cell, 3 runs (cell with vacuum): from 19 s (16 atoms, 16 k-points, 6 steps) to 59 s (24 atoms, 45 k-points, 2 steps) on 16 vCPUs (AMD EPYC), summing to 2.3 min.", "r²SCAN+rVV10 single point, 12 runs: from 7 s (4 atoms, 105 k-points) to 2.3 min (40 atoms, 9 k-points, cell with vacuum) on 4 vCPUs, summing to 10 min.", "r²SCAN+rVV10 single point, 8 runs (cell with vacuum): from 20 s (24 atoms, 15 k-points) to 3.3 min (24 atoms, 112 k-points) on 16 vCPUs, summing to 12 min.", "r²SCAN+rVV10 single point with band energies, 2 runs (cell with vacuum): 91 s (40 atoms, 9 k-points, bands at 20 k-points) and 2.3 min (24 atoms, 112 k-points, bands at 32 k-points) on 16 vCPUs.", "r²SCAN+rVV10 single point with band energies, 2 runs (4 atoms, bands at 1 k-point): 7 s (108 k-points) and 7 s (64 k-points) on 4 vCPUs (Intel Xeon).", "HSE06 single point (4 atoms, 108 k-points): 8 s on 16 vCPUs (AMD EPYC).", "HSE06 single point, 2 runs (cell with vacuum): 3.7 min (28 atoms, 4 k-points) and 5.5 min (16 atoms, 15 k-points) on 16 vCPUs (AMD EPYC).", "Together these used 9.5 vCPU-hours.", "These runs were for 5 cuts of its faces together."]}}